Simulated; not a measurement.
{"case": "O as an interstitial at the interface of GaAs on Ge(110)", "method": "The results below are calculated by density functional theory, and not measured. Each follows the name of its functional. The learned potential PET-MAD relaxed 164 starting structures. From its lowest, the roomiest holes and displacements of the best, r²SCAN in our DFT code (PAW, 500 eV, Gaussian smearing of 0.1 eV) relaxed 38 to 0.02 eV/Å on a shifted 3×2 k-mesh, and gave the listed sites' values on 8×6. The cell keeps the clean superlattice's size. HSE06, also in our DFT code, ran on the whole cell at r²SCAN's structures. Its value is its difference from r²SCAN on 3×2, added to r²SCAN's. Taking that on 2×2 instead moves the energies and shifts that are given by up to 0.01 eV. Band edges are the bulk crystal's in the same functional, placed in the cell by the potential at its atoms. A site has spin only where a moment is given. Nothing has spin–orbit coupling.", "check_against_measurements": "Eight partition energies, of B, P and As between Si or Ge and SiGe and of Be and Zn at junctions on GaAs and InP, were compared with values worked out from measured concentrations, after scaling to the measured alloy where that differed. r²SCAN had the preferred side right in all eight and missed them by 0.05 eV (root mean square), and HSE06 by 0.07 eV, against 0.12 eV for guessing no preference. Arsenic was tested only against Ge, and the values on Si are means over two ordered alloys, of which that with 25% Ge gave P no preference. No measurement tested the segregation energies to the interface itself, the shifts, the offsets, any interstitial, any other dopant or host, or any other sort of junction.", "numerical_checks": "In 13 cases at such junctions, r²SCAN single points in VASP came within 0.02 eV of our DFT code's for one segregation energy each and any shift, and a finer k-mesh moved those by up to 0.02 eV. A longer search found no lower site for that energy. In eight more, with Li, Na, Cu, Br, Tl, Pb, Sc and Cd, r²SCAN in VASP came within 0.03 eV.", "limits": "This is one ordered interface at 0 K, with one dopant atom in each cell. It has no steps, dislocations, vacancies, clusters or second phases, which can dominate a real sample, and nothing tests whether so much of the dopant would dissolve.", "interface": "Calculated figures here are r²SCAN's, unless another method is named. The cell is a coherent (110) superlattice of 28 Å of Ge and 28 Å of GaAs, in the diamond and zinc-blende structures, at r²SCAN's lattice constant of Ge (a = 5.676 Å). The GaAs is stretched by 0.2% in the plane. Each interface has as many Ge–Ga as Ge–As bonds, and so is neutral. The atoms and the period were relaxed in r²SCAN from the ideal lattice's sites. No intermixed or stepped interface was tried, and there are no dislocations.", "definitions": "The segregation energy is that of the cell with O on the lowest site found at the interface, less that with it on the lowest found in one side's interior, both as an interstitial. It is negative where the dopant prefers the interface, which reaches from about 4.0 Å under the boundary to 4.0 Å over it. The boundary is the height at which Ge, below, meets GaAs. The energies in sites count from that lowest site at the interface. Every cell is neutral and has one dopant, so in an interior too the dopants form a sheet. Its carriers can pass to the other side, 1 to 2 nm away, so that reference isn't a bulk crystal's at a set Fermi level. The shift is the rise that the dopant gives to the bands of GaAs against those of Ge, from the electrostatic potential at each side's deep atoms, followed along its slope to the boundary. Only one of the cell's two interfaces is doped. An offset is the edge of GaAs less that of Ge. O was also tried in place of Ge, with DFT only where the potential put that near the lowest. Sites that replace different atoms are compared at the chemical potentials that the crystals Ge and GaAs set. It wasn't tried in place of As or Ga, where it may lie lower.", "warnings": ["There is no value at a lower density, so how far the results are from a lone dopant's is untested."], "dopant_density_in_1e14_per_cm2": 1.46, "segregation_energy_eV": {"from the interior of Ge": {"r2SCAN": -0.22, "HSE06": -0.22}, "from the interior of GaAs": {"r2SCAN": -0.72, "HSE06": -0.7}}, "band_offset_shift_eV": {"r2SCAN": 0.04, "HSE06": 0.04}, "lowest_site_at_the_interface": {"relaxed_in": "r2SCAN", "place": "the interface", "sort": "as an interstitial", "height_over_the_boundary_A": 0.1, "neighbours": "1 Ge at 1.75 Å and 1 Ga at 1.79 Å"}, "partition_energy_eV": {"inside GaAs less inside Ge": {"r2SCAN": 0.5, "HSE06": 0.48}}, "band_offsets_eV": {"r2SCAN": {"clean": {"valence": -0.52, "conduction": 0.06}, "doped": {"valence": -0.48, "conduction": 0.1}}, "HSE06": {"clean": {"valence": -0.56, "conduction": 0.02}, "doped": {"valence": -0.52, "conduction": 0.06}}}, "sites": [{"relaxed_in": "r2SCAN", "place": "the interior of Ge", "sort": "as an interstitial", "height_over_the_boundary_A": -14.2, "neighbours": "2 Ge at 1.77 Å", "counts_as_the_interface": false, "energy_eV": {"r2SCAN": 0.23}}, {"relaxed_in": "r2SCAN", "place": "the interior of Ge", "sort": "as an interstitial", "height_over_the_boundary_A": -13.8, "neighbours": "2 Ge at 1.77 Å", "counts_as_the_interface": false, "energy_eV": {"r2SCAN": 0.22, "HSE06": 0.22}}, {"relaxed_in": "r2SCAN", "place": "the interface", "sort": "as an interstitial", "height_over_the_boundary_A": -2.6, "neighbours": "3 Ge at 1.95 to 2.03 Å", "moment_muB": {"r2SCAN": null}, "counts_as_the_interface": true, "energy_eV": {"r2SCAN": null}, "band_offset_shift_eV": {"r2SCAN": null}}, {"relaxed_in": "r2SCAN", "place": "the interface", "sort": "as an interstitial", "height_over_the_boundary_A": -1.7, "neighbours": "2 Ge at 1.77 Å", "counts_as_the_interface": true, "energy_eV": {"r2SCAN": 0.06, "HSE06": 0.04}, "band_offset_shift_eV": {"r2SCAN": 0.04, "HSE06": 0.04}}, {"relaxed_in": "r2SCAN", "place": "the interface", "sort": "as an interstitial", "height_over_the_boundary_A": -1.3, "neighbours": "3 Ge at 1.96 to 2.06 Å", "counts_as_the_interface": true, "energy_eV": {"r2SCAN": 2.58}, "band_offset_shift_eV": {"r2SCAN": null}}, {"relaxed_in": "r2SCAN", "place": "the interface", "sort": "as an interstitial", "height_over_the_boundary_A": 0.1, "neighbours": "1 Ge at 1.75 Å and 1 Ga at 1.79 Å", "counts_as_the_interface": true, "energy_eV": {"r2SCAN": 0.0, "HSE06": 0.0}, "band_offset_shift_eV": {"r2SCAN": 0.04, "HSE06": 0.04}}, {"relaxed_in": "r2SCAN", "place": "the interior of GaAs", "sort": "as an interstitial", "height_over_the_boundary_A": 11.8, "neighbours": "1 As at 1.75 Å and 1 Ga at 1.81 Å", "counts_as_the_interface": false, "energy_eV": {"r2SCAN": 0.72}}, {"relaxed_in": "r2SCAN", "place": "the interior of GaAs", "sort": "as an interstitial", "height_over_the_boundary_A": 12.3, "neighbours": "1 As at 1.75 Å and 1 Ga at 1.81 Å", "counts_as_the_interface": false, "energy_eV": {"r2SCAN": 0.72, "HSE06": 0.7}}], "change_in_an_electrons_potential_energy": {"about": "In r²SCAN, with the dopant on that lowest site: the median over the other atoms in slices of 4 Å, against the deep atoms of Ge.", "height_over_the_boundary_A": [-26, -22, -18, -14, -10, -6, -2, 2, 6, 10, 14, 18, 22, 26], "eV": [0.01, 0.01, 0.0, 0.0, 0.0, 0.0, -0.01, 0.02, 0.02, 0.02, 0.01, 0.01, 0.01, 0.01]}, "why_null": ["For an energy in sites and a shift in sites: a run gave no sound result.", "For a shift in sites: the doped cell has a partly filled band or bent bands, so that the shift depends on where it's read."], "structures": {"about": "Cartesian positions in Å, both relaxed in r²SCAN. The doped one has the lowest site at the interface, and began from PET-MAD's relaxed structure. Atoms count from 1.", "cell": [[6.9517, 0.0, 0.0], [0.0, 9.8311, 0.0], [0.0, 0.0, 56.123]], "boundary_z": 27.78, "clean": ["Ge 0.019 -0.013 0.738", "Ge 2.336 3.264 0.738", "Ge 4.653 6.541 0.738", "Ge 4.656 8.997 0.683", "Ge 0.021 2.443 0.683", "Ge 2.338 5.720 0.683", "Ge 1.227 8.964 2.706", "Ge 3.544 2.410 2.706", "Ge 5.861 5.687 2.706", "Ge 3.544 -0.049 2.719", "Ge 5.862 3.228 2.719", "Ge 1.227 6.505 2.719", "Ge 4.695 8.970 4.725", "Ge 0.060 2.416 4.725", "Ge 2.377 5.693 4.725", "Ge 0.061 -0.043 4.710", "Ge 2.378 3.234 4.710", "Ge 4.695 6.511 4.710", "Ge 3.538 -0.044 6.728", "Ge 5.855 3.233 6.728", "Ge 1.221 6.511 6.728", "Ge 1.220 8.970 6.718", "Ge 3.537 2.415 6.718", "Ge 5.854 5.692 6.718", "Ge 0.062 -0.043 8.726", "Ge 2.379 3.234 8.726", "Ge 4.696 6.511 8.726", "Ge 4.695 8.970 8.732", "Ge 0.061 2.416 8.732", "Ge 2.378 5.693 8.733", "Ge 1.219 8.970 10.732", "Ge 3.537 2.416 10.732", "Ge 5.854 5.693 10.732", "Ge 3.538 -0.043 10.737", "Ge 5.855 3.234 10.737", "Ge 1.220 6.511 10.737", "Ge 4.695 8.970 12.743", "Ge 0.060 2.416 12.743", "Ge 2.378 5.693 12.743", "Ge 0.061 -0.044 12.738", "Ge 2.379 3.234 12.738", "Ge 4.696 6.511 12.738", "Ge 3.537 -0.043 14.748", "Ge 5.854 3.234 14.748", "Ge 1.220 6.511 14.748", "Ge 1.219 8.970 14.744", "Ge 3.536 2.416 14.744", "Ge 5.853 5.693 14.744", "Ge 0.061 -0.043 16.750", "Ge 2.378 3.234 16.750", "Ge 4.696 6.511 16.750", "Ge 4.695 8.970 16.755", "Ge 0.060 2.416 16.755", "Ge 2.377 5.693 16.755", "Ge 1.218 8.970 18.755", "Ge 3.536 2.416 18.755", "Ge 5.853 5.693 18.755", "Ge 3.537 -0.043 18.761", "Ge 5.854 3.234 18.761", "Ge 1.219 6.511 18.761", "Ge 4.695 8.970 20.769", "Ge 0.060 2.416 20.769", "Ge 2.377 5.693 20.769", "Ge 0.061 -0.043 20.759", "Ge 2.378 3.234 20.759", "Ge 4.696 6.511 20.759", "Ge 3.536 -0.043 22.777", "Ge 5.853 3.234 22.777", "Ge 1.218 6.511 22.777", "Ge 1.218 8.970 22.762", "Ge 3.535 2.416 22.762", "Ge 5.852 5.694 22.762", "Ge 0.068 -0.048 24.769", "Ge 2.385 3.229 24.769", "Ge 4.702 6.506 24.769", "Ge 4.702 8.964 24.782", "Ge 0.067 2.410 24.782", "Ge 2.384 5.687 24.782", "Ge 1.179 8.997 26.805", "Ge 3.496 2.443 26.805", "Ge 5.813 5.721 26.805", "Ge 3.494 -0.013 26.750", "Ge 5.811 3.264 26.750", "Ge 1.176 6.541 26.750", "As 4.599 9.035 28.805", "As -0.036 2.481 28.805", "As 2.282 5.759 28.805", "Ga -0.019 0.012 28.759", "Ga 2.298 3.289 28.759", "Ga 4.615 6.566 28.759", "Ga 3.405 0.049 30.794", "Ga 5.722 3.326 30.794", "Ga 1.087 6.603 30.794", "As 1.091 9.059 30.805", "As 3.408 2.505 30.805", "As 5.725 5.782 30.805", "Ga -0.062 0.042 32.807", "Ga 2.255 3.319 32.807", "Ga 4.572 6.596 32.807", "As 4.573 9.054 32.792", "As -0.061 2.500 32.792", "As 2.256 5.777 32.792", "As 1.098 9.054 34.805", "As 3.415 2.500 34.805", "As 5.732 5.777 34.805", "Ga 3.414 0.042 34.797", "Ga 5.731 3.319 34.797", "Ga 1.097 6.596 34.797", "As 4.574 9.053 36.799", "As -0.061 2.499 36.799", "As 2.257 5.776 36.800", "Ga -0.061 0.042 36.806", "Ga 2.256 3.319 36.806", "Ga 4.573 6.596 36.806", "Ga 3.414 0.042 38.802", "Ga 5.732 3.319 38.802", "Ga 1.097 6.596 38.802", "As 1.098 9.053 38.806", "As 3.416 2.499 38.806", "As 5.733 5.776 38.806", "Ga -0.061 0.042 40.807", "Ga 2.256 3.319 40.807", "Ga 4.573 6.596 40.807", "As 4.574 9.053 40.804", "As -0.060 2.499 40.804", "As 2.257 5.776 40.804", "As 1.098 9.053 42.808", "As 3.416 2.499 42.808", "As 5.733 5.776 42.808", "Ga 3.415 0.042 42.805", "Ga 5.732 3.319 42.805", "Ga 1.097 6.596 42.805", "As 4.574 9.053 44.806", "As -0.060 2.499 44.806", "As 2.257 5.776 44.806", "Ga -0.061 0.042 44.810", "Ga 2.256 3.319 44.810", "Ga 4.573 6.596 44.810", "Ga 3.414 0.042 46.806", "Ga 5.732 3.319 46.806", "Ga 1.097 6.596 46.806", "As 1.098 9.054 46.812", "As 3.415 2.500 46.812", "As 5.733 5.777 46.812", "Ga -0.062 0.042 48.815", "Ga 2.255 3.319 48.815", "Ga 4.573 6.596 48.815", "As 4.574 9.054 48.806", "As -0.061 2.500 48.806", "As 2.257 5.777 48.806", "As 1.098 9.054 50.819", "As 3.415 2.500 50.820", "As 5.732 5.777 50.820", "Ga 3.414 0.043 50.805", "Ga 5.731 3.320 50.805", "Ga 1.097 6.597 50.805", "As 4.567 9.059 52.807", "As -0.068 2.505 52.807", "As 2.250 5.782 52.807", "Ga -0.071 0.049 52.818", "Ga 2.246 3.326 52.818", "Ga 4.564 6.603 52.818", "Ga 3.457 0.012 54.852", "Ga 5.774 3.289 54.852", "Ga 1.140 6.566 54.852", "As 1.124 9.036 54.806", "As 3.441 2.481 54.806", "As 5.758 5.758 54.806"], "doped": ["Ge 0.008 -0.006 0.765", "Ge 2.325 3.271 0.765", "Ge 4.642 6.548 0.765", "Ge 4.646 9.004 0.708", "Ge 0.012 2.450 0.708", "Ge 2.329 5.727 0.708", "Ge 1.222 8.966 2.726", "Ge 3.539 2.412 2.727", "Ge 5.856 5.689 2.727", "Ge 3.538 -0.046 2.742", "Ge 5.855 3.232 2.742", "Ge 1.221 6.508 2.741", "Ge 4.695 8.968 4.741", "Ge 0.060 2.414 4.742", "Ge 2.377 5.691 4.741", "Ge 0.059 -0.044 4.727", "Ge 2.377 3.233 4.729", "Ge 4.694 6.510 4.728", "Ge 3.541 -0.049 6.742", "Ge 5.858 3.228 6.743", "Ge 1.224 6.505 6.741", "Ge 1.225 8.963 6.728", "Ge 3.542 2.409 6.730", "Ge 5.859 5.686 6.729", "Ge 0.070 -0.054 8.731", "Ge 2.387 3.223 8.735", "Ge 4.704 6.500 8.734", "Ge 4.705 8.958 8.739", "Ge 0.070 2.404 8.740", "Ge 2.388 5.681 8.738", "Ge 1.234 8.954 10.729", "Ge 3.551 2.400 10.735", "Ge 5.868 5.677 10.734", "Ge 3.551 -0.058 10.741", "Ge 5.868 3.219 10.743", "Ge 1.234 6.496 10.740", "Ge 4.715 8.949 12.739", "Ge 0.080 2.396 12.742", "Ge 2.397 5.672 12.738", "Ge 0.080 -0.062 12.731", "Ge 2.397 3.214 12.739", "Ge 4.714 6.491 12.738", "Ge 3.561 -0.068 14.743", "Ge 5.877 3.210 14.746", "Ge 1.243 6.486 14.740", "Ge 1.245 8.944 14.725", "Ge 3.560 2.390 14.738", "Ge 5.878 5.668 14.737", "Ge 0.090 -0.071 16.723", "Ge 2.406 3.204 16.742", "Ge 4.724 6.482 16.740", "Ge 4.726 8.940 16.743", "Ge 0.088 2.386 16.747", "Ge 2.408 5.662 16.739", "Ge 1.256 8.936 18.713", "Ge 3.567 2.382 18.743", "Ge 5.889 5.657 18.738", "Ge 3.572 -0.076 18.750", "Ge 5.885 3.200 18.755", "Ge 1.253 6.477 18.741", "Ge 4.741 8.923 20.748", "Ge 0.093 2.382 20.762", "Ge 2.417 5.655 20.742", "Ge 0.101 -0.078 20.703", "Ge 2.412 3.196 20.746", "Ge 4.736 6.470 20.740", "Ge 3.591 -0.098 22.759", "Ge 5.882 3.205 22.774", "Ge 1.265 6.471 22.746", "Ge 1.272 8.935 22.681", "Ge 3.578 2.348 22.733", "Ge 5.897 5.665 22.746", "Ge 0.109 -0.059 24.653", "Ge 2.425 3.139 24.730", "Ge 4.750 6.476 24.755", "Ge 4.761 8.940 24.785", "Ge 0.082 2.396 24.793", "Ge 2.466 5.567 24.696", "Ge 1.374 8.802 26.487", "Ge 3.487 2.456 26.828", "Ge 5.850 5.749 26.815", "Ge 3.570 0.006 26.768", "Ge 5.802 3.283 26.768", "Ge 1.270 6.387 26.638", "As 4.400 9.084 28.956", "As -0.074 2.574 28.868", "As 2.283 5.804 28.807", "Ga -0.301 0.167 29.163", "Ga 2.286 3.332 28.799", "Ga 4.628 6.624 28.782", "Ga 3.240 0.125 30.924", "Ga 5.672 3.403 30.864", "Ga 1.041 6.674 30.804", "As 0.965 9.124 31.036", "As 3.356 2.571 30.872", "As 5.680 5.851 30.860", "Ga -0.171 0.110 32.998", "Ga 2.193 3.392 32.871", "Ga 4.512 6.665 32.865", "As 4.474 9.120 32.890", "As -0.123 2.565 32.870", "As 2.196 5.847 32.828", "As 1.021 9.109 34.946", "As 3.351 2.562 34.871", "As 5.671 5.841 34.866", "Ga 3.329 0.105 34.892", "Ga 5.666 3.387 34.868", "Ga 1.038 6.653 34.851", "As 4.505 9.112 36.884", "As -0.122 2.558 36.869", "As 2.198 5.832 36.857", "Ga -0.135 0.101 36.924", "Ga 2.195 3.376 36.873", "Ga 4.513 6.655 36.870", "Ga 3.352 0.095 38.883", "Ga 5.674 3.373 38.869", "Ga 1.041 6.647 38.863", "As 1.039 9.103 38.901", "As 3.359 2.552 38.870", "As 5.677 5.829 38.867", "Ga -0.117 0.090 40.891", "Ga 2.203 3.367 40.870", "Ga 4.521 6.644 40.869", "As 4.521 9.101 40.875", "As -0.112 2.547 40.866", "As 2.206 5.823 40.861", "As 1.052 9.095 42.879", "As 3.369 2.542 42.866", "As 5.686 5.819 42.864", "Ga 3.365 0.085 42.872", "Ga 5.684 3.363 42.865", "Ga 1.050 6.638 42.863", "As 4.533 9.090 44.864", "As -0.102 2.536 44.860", "As 2.216 5.813 44.858", "Ga -0.105 0.080 44.875", "Ga 2.213 3.357 44.866", "Ga 4.531 6.634 44.865", "Ga 3.377 0.075 46.861", "Ga 5.694 3.352 46.858", "Ga 1.060 6.629 46.857", "As 1.062 9.085 46.867", "As 3.379 2.531 46.861", "As 5.697 5.808 46.861", "Ga -0.094 0.070 48.866", "Ga 2.223 3.347 48.862", "Ga 4.541 6.624 48.862", "As 4.543 9.080 48.853", "As -0.091 2.526 48.851", "As 2.226 5.803 48.850", "As 1.073 9.075 50.862", "As 3.390 2.521 50.860", "As 5.707 5.798 50.859", "Ga 3.387 0.065 50.849", "Ga 5.704 3.342 50.848", "Ga 1.070 6.619 50.847", "As 4.547 9.075 52.842", "As -0.087 2.521 52.842", "As 2.230 5.798 52.841", "Ga -0.092 0.066 52.857", "Ga 2.225 3.343 52.856", "Ga 4.543 6.620 52.855", "Ga 3.441 0.024 54.885", "Ga 5.758 3.301 54.885", "Ga 1.124 6.578 54.885", "As 1.109 9.046 54.836", "As 3.427 2.492 54.836", "As 5.744 5.769 54.836", "O 0.362 8.909 27.906"]}, "run_times": ["r²SCAN relaxation in our DFT code, 39 runs (168 to 169 atoms): 237 to 1,113 s each on 16 vCPUs (AMD EPYC, Intel Xeon).", "search of the dopant's sites with the learned potential PET-MAD (168 atoms): 499 s on 16 vCPUs (AMD EPYC).", "r²SCAN single point in our DFT code, 8 runs (168 to 169 atoms): 612 to 983 s each on 32 vCPUs (AMD EPYC).", "r²SCAN single point in our DFT code, 12 runs (168 to 169 atoms): 106 to 761 s each on 16 vCPUs (AMD EPYC).", "r²SCAN relaxation in our DFT code (169 atoms): 592 s on 32 vCPUs (AMD EPYC).", "run in our DFT code that needed a larger machine (169 atoms): 3,853 s on 60 vCPUs (Intel Xeon).", "HSE06 single point in our DFT code, 5 runs (168 to 169 atoms): 214 to 432 s each on 60 vCPUs (AMD EPYC, Intel Xeon).", "HSE06 single point in our DFT code, 5 runs (168 to 169 atoms): 191 to 253 s each on 32 vCPUs (AMD EPYC).", "r²SCAN band edges of a bulk crystal in our DFT code, 4 runs (2 atoms): 4 to 11 s each on 16 vCPUs (AMD EPYC).", "HSE06 band edges of a bulk crystal in our DFT code, 2 runs (2 atoms): 6 to 10 s each on 16 vCPUs (AMD EPYC)."]}